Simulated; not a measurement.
{"formula": "Ca3Ag2Ge3", "space_group": "Cmcm", "property": "Bader charges", "method": {"name": "r²SCAN, with Bader's analysis of the density", "program": "our DFT code", "known_error": "In our tests on over 100 crystals, our DFT code's and VASP's mean charges of an element differed by 0.01 e in the median, and by about 0.3 e at most, in perchlorates, where our DFT code's match a calculation with all the electrons."}, "notes": ["Sites are numbered by element in the order of the structure's list, and are given only where an element's atoms differ by 0.05 e or more.", "A Bader charge is not an oxidation state: in a salt it's usually smaller, and in an alloy it also counts how the atoms share the space.", "Our own script averages the atoms' charges, and gives any maximum of the density on a bond between two like atoms of a non-metal or metalloid to those atoms.", "Electrons between the atoms, as in an electride, count as an atom's unless the density has a maximum there."], "values": {"mean_charges_e": {"Ca": 1.39, "Ag": -0.62, "Ge": -0.97}, "charges_of_unlike_sites_e": {"Ge1": -1.51, "Ge2": -0.71}, "mean_basin_volumes_Å3": {"Ca": 14.6, "Ag": 24.9, "Ge": 28.7}}, "structure": {"cell": {"a": 4.474, "b": 10.819, "c": 14.839}, "sites": [["Ca", "4c", 0, 0.1295, 0.25], ["Ca", "8f", 0, 0.4052, 0.1113], ["Ag", "8f", 0, 0.2981, 0.5971], ["Ge", "4c", 0, 0.8358, 0.25], ["Ge", "8f", 0, 0.1022, 0.0378]], "relaxed_in": "r²SCAN", "starting_structure": "a calculated one from the Alexandria database"}, "ground_state": {"method": "r²SCAN", "program": "our DFT code", "energy_above_hull_meV_per_atom": 34, "magnetic_order": "none"}, "run_times": {"this_property": ["Our DFT code, r²SCAN single point with Bader charges (16 atoms, 288 k-points): 32 s on 16 vCPUs (Intel Xeon)."]}}